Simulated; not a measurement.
{"formula": "TlGe3TaO9", "space_group": "P-6c2", "property": "piezoelectric response", "method": {"name": "r²SCAN, from the Berry phases and stresses of strained cells, the Born charges and the vibrations at Γ, at 0 K", "program": "dft", "known_error": "In our tests of r²SCAN on three crystals like wurtzite, d₃₃ was 2 to 20% from the measured one, and a soft crystal's coefficients, or those whose electrons' and atoms' parts largely cancel, can be much further off."}, "notes": ["The coefficients are the independent ones of one domain, in Voigt's notation, with x along a and y in the plane of a and b. e is for a held strain, and d for a free crystal. Both change sign in the inverted crystal.", "The values leave out spin–orbit coupling.", "The remaining notes are on the crystal's structure and ground state.", "In a wide-gap oxide of Ti, V, Nb, Ta, Mo or W, the gap in r²SCAN is typically 0 to 15% below the measured edge of absorption, by our tests."], "structure": {"cell": {"a": 7.047, "c": 10.196}, "sites": [["Tl", "2a", 0, 0, 0], ["Ge", "6k", 0.4511, 0.0445, 0.25], ["Ta", "2c", "1/3", "2/3", 0], ["O", "6k", 0.4032, 0.2666, 0.25], ["O", "12l", 0.1063, 0.4333, 0.1102]], "relaxed_in": "r²SCAN", "starting_structure": "a measured one from the Crystallography Open Database"}, "values": {"largest_longitudinal_e_C_per_m2": 0.14, "largest_longitudinal_d_pC_per_N": 1.5, "largest_shear_d_pC_per_N": 3.0, "size_of_hydrostatic_d_pC_per_N": 0.0, "largest_longitudinal_g_mV_m_per_N": 12.1, "largest_thickness_coupling_k2_percent": 0.1, "largest_shear_thickness_coupling_k2_percent": 0.3, "largest_clamped_film_e31f_C_per_m2": 0.17, "largest_harvesting_figure_GPa": 0.23, "e_C_per_m2": {"e22": -0.14}, "d_pC_per_N": {"d22": -1.5}, "elastic_constants_GPa": {"C11": 120, "C12": 30.3, "C13": 58.1, "C33": 173, "C44": 29.0}}, "ground_state": {"method": "r²SCAN", "program": "dft", "energy_above_hull_meV_per_atom": 15, "magnetic_order": "none"}, "notes_on_the_results": {"notes": ["The longitudinal e is largest in size along the lattice's [1 −1 0], at −0.14 C/m². Of that, +0.08 comes from the electrons with the atoms held, and −0.22 from the atoms' shifts, to which the vibration at 783 cm⁻¹ (89% O and 11% Ge, by kinetic energy) gives −0.24.", "A plate's most nearly longitudinal thickness vibration has a coupling k² of up to 0.1%, with the plate's normal along the lattice's [1 −1 0]. Along it, the static permittivity with the cell held is 14.1, and the stiffness against stretching is 120 GPa. A shear thickness vibration's k² is up to 0.3%, with the normal along a. Its motion is along (x, y, z) = (0.00, 1.00, 0.00), with an e of 0.14 C/m² in size and a stiffness at zero field of 44.9 GPa. The static permittivity along that normal is 14.1.", "In a film that its substrate holds in the plane, the transverse coefficient e₃₁,f, which is the charge on its faces for a stretch in the plane, is up to 0.17 C/m² in size, with the film's normal along the lattice's [1 −1 0]. With that normal, e₃₁,f is +0.17 C/m² for a stretch along (x, y, z) = (0.50, 0.87, 0.00), against +0.07 for one across that. Of the +0.17, −0.10 comes from the electrons with the atoms held, and +0.27 from the atoms' shifts, to which the vibration at 783 cm⁻¹ (89% O and 11% Ge, by kinetic energy) gives +0.30. The harvesting figure e₃₁,f²/ε is up to 0.23 GPa, with the normal along the lattice's [1 −1 0], where the film's relative permittivity is 14.1.", "In size, the largest longitudinal d is 1.5 pC/N, along the lattice's [1 −1 0]. The largest voltage coefficient g of a plate with electrodes on its faces, which is d over the free crystal's permittivity, both along its normal, is 12.1 mV m/N, along the lattice's [1 −1 0]. The largest shear coefficient of any cut is 3.0 pC/N in size, with the field along a, and the shear in a plane that contains the field. The crystal isn't polar, so an equal pressure on all sides gives no polarisation."]}, "run_times": {"this_property": ["r²SCAN DFPT Γ-point phonons, permittivity and Born charges with their ground state (28 atoms, 48 k-points, further k-points of its own for the field's response): 2.5 min on 16 vCPUs (Intel Xeon).", "r²SCAN single point with Berry-phase polarisation, 3 runs (28 atoms, 48 k-points): 33 to 60 s each on 4 vCPUs (Intel Xeon), summing to 2.2 min.", "r²SCAN single point with Berry-phase polarisation, 2 runs (28 atoms, 48 k-points): 13 to 24 s each on 16 vCPUs (Intel Xeon).", "Together these used 60 vCPU-minutes."]}}